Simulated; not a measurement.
{"material": "amorphous SiO₂/largely crystalline HfO₂ with an oxide layer of 75% Ga and 25% Eu", "family": "dipole layers between amorphous silica and largely crystalline hafnia", "design": {"dopant": "Eu", "codopant": "Ga", "share": 75}, "added_cations_1e14_per_cm2": {"Eu": 1.81, "Ga": 5.44}, "method": "Learned potentials made this structure. NEP89 quenched the two films, and PET-MAD relaxed them, and then, with every mass set to 25 u, melted the middle of the stack at 5000 K, held it at 3200 K for 4.5 ps, cooled it to 1400 K in 9 ps and then to 100 K, and relaxed it. r²SCAN in VASP at 420 eV (PAW, Γ point, dipole correction) then relaxed it for up to 12 steps, towards 0.12 eV/Å. Atoms tagged 0 stayed where the potentials put them, and those tagged 2 moved as one body. A threshold shift is the vacuum step of a blank, which is the same stack with a layer of HfO₂, less this stack's. The learned potential is poor for open 4f shells, so it melted Y in place of Eu, and only the DFT relaxation tells the two apart. There Eu is trivalent, with its 4f electrons held in the core, so their levels are left out of the gap. Our DFT code has no PAW file of Eu, Gd or Yb with 4f in the core, so VASP calculated these cells. The undoped ones are our DFT code's.", "check_against_measurements": "This method missed its check: for six elements, differences between mean shifts were 0.32 V off, where 0.25 was allowed and predicting no change gives 0.44. That supports a large change's direction, and not its size. The other quantities are unchecked. No measured shift was compared for Eu. No measured shift was compared for Ga.", "limits": "There is no silicon channel, gate metal or fixed charge, and the layer was put at the interface by hand. The potentials have no explicit long-range electrostatics. PET-MAD's energies favour large dipoles more than r²SCAN's do, so it probably exaggerates differences between layers. The slab's free faces can set its gap. The melt's height is fixed by an assumed volume for each oxide, which the added thickness mostly repeats.", "note": "This is one small glass. Its step scatters from glass to glass by 0.6 to 1.2 V, depending on the layer, so only the mean of many is a prediction. A state's shares are of its weight inside VASP's PAW spheres, and another division would give other shares.", "zero_of_the_shifts": "The blank only adds HfO₂ to HfO₂, which should shift nothing, yet its vacuum step lies 0.26 ± 0.05 V from that of the stack with no layer, for an unknown cause. So the zero of these shifts is unsure by about that much, and those from the blank were mostly more negative than the measured ones. This layer's mean shift is negative from the blank and positive from the stack with no layer, so the calculation doesn't show which way it moves a threshold.", "threshold_shift_of_all_cells_V": {"mean": -0.096, "standard_error": 0.076, "cells": 128, "mean_from_the_stack_with_no_layer": 0.169}, "r2SCAN": {"vacuum_step_hafnia_less_silica_eV": -1.032, "slab_gap_eV": 3.545, "highest_filled_state_shares": {"Si": 0.0, "O": 0.91, "Hf": 0.04, "Eu": 0.04, "Ga": 0.01}, "lowest_empty_state_shares": {"Si": 0.0, "O": 0.38, "Hf": 0.12, "Eu": 0.02, "Ga": 0.48}, "threshold_shift_V": -1.06, "largest_force_left_eV_per_angstrom": 0.113, "dopants": {"Eu": {"effective_coordination_number": 4.77, "oxygen_bond_angstrom": 2.284, "share_of_its_oxygens_on_Si": 0.0, "share_of_its_oxygens_on_Hf": 0.78}, "Ga": {"effective_coordination_number": 4.27, "oxygen_bond_angstrom": 1.901, "share_of_its_oxygens_on_Si": 0.16, "share_of_its_oxygens_on_Hf": 0.79}}, "Si_O_Si_bridges": 44, "oxygens_on_one_Si": 8, "O_O_bonds": 0}, "structure_from_the_learned_potentials": {"cell_angstrom": [10.5, 10.5, 29.0], "elements": "Si O Si Si Si O O O O Si O O Si O O O O O Si O O Si O O Si Si O Si O Si O O O O Si O O Si O Si O O O Si Si O Si Si Si O Si O O O Si O O O O O O O O Si O O O O O Si O O O Hf Hf Hf Hf Hf Hf O Hf O Hf O O O O O Hf Hf O O O O Hf O O O Hf O O O O O Hf O O O O Hf Hf Hf Hf O O O O O O O O Hf O Hf O O O Hf O O O O Hf O O O O Hf O Hf O O Hf O O O O Eu O Ga Eu O Ga O O O Ga Ga Ga O O O Ga O", "tags": "11110110001110111110001100100110001001000111100100111100011001000011011112122121111121212221122221111212121121221211221111211221112211222222122211111111111111111111", "positions_angstrom": [[8.315, 9.108, 11.884], [7.55, 0.058, 11.701], [5.904, 7.45, 11.964], [2.196, 7.131, 9.571], [8.864, 7.868, 6.475], [9.13, 1.704, 12.778], [1.261, 5.87, 10.005], [5.533, 2.681, 6.813], [7.373, 4.471, 6.173], [2.384, 2.802, 9.028], [0.223, 0.437, 14.522], [9.467, 4.23, 10.36], [4.51, 4.884, 13.192], [10.433, 10.126, 8.703], [4.366, 10.019, 10.522], [8.886, 1.35, 9.942], [8.606, 8.467, 10.4], [3.014, 1.543, 9.787], [7.664, 7.498, 9.513], [9.747, 3.645, 5.524], [7.304, 3.575, 8.617], [9.928, 2.061, 5.904], [5.641, 5.994, 12.697], [9.097, 2.416, 15.394], [4.35, 5.27, 8.933], [6.373, 3.944, 7.323], [3.047, 5.346, 12.712], [0.784, 9.171, 7.691], [3.167, 4.187, 8.813], [1.492, 5.51, 13.207], [0.674, 4.551, 12.187], [6.188, 0.344, 5.794], [8.029, 0.079, 7.639], [1.421, 7.861, 8.377], [0.539, 4.52, 10.602], [2.064, 2.247, 7.565], [4.922, 0.519, 8.146], [5.745, 3.31, 11.044], [10.311, 8.581, 6.554], [8.949, 4.845, 6.305], [3.718, 6.763, 9.012], [1.235, 7.087, 12.982], [7.238, 8.119, 12.634], [8.502, 4.574, 9.143], [4.453, 0.846, 9.652], [1.906, 10.106, 7.008], [2.13, 1.106, 6.432], [8.202, 1.538, 11.423], [5.07, 1.144, 6.646], [5.334, 5.141, 7.664], [3.459, 9.164, 11.545], [4.556, 8.273, 12.34], [5.435, 1.953, 10.238], [7.815, 5.916, 9.646], [7.746, 10.481, 6.033], [3.649, 1.097, 5.848], [9.071, 6.394, 5.8], [5.258, 4.645, 10.199], [4.928, 3.466, 12.453], [9.815, 1.931, 7.533], [0.899, 1.515, 5.433], [2.52, 10.014, 12.561], [9.45, 4.824, 7.862], [9.256, 0.728, 8.472], [8.181, 7.773, 7.96], [7.981, 8.925, 5.594], [1.061, 4.977, 14.65], [7.293, 2.911, 11.444], [8.751, 1.072, 5.316], [9.267, 1.232, 14.323], [6.195, 7.593, 10.325], [1.143, 3.187, 9.943], [1.946, 9.106, 19.862], [7.103, 9.206, 23.254], [10.113, 9.634, 16.149], [8.853, 6.622, 22.156], [5.35, 1.371, 22.153], [1.856, 7.697, 18.382], [5.35, 6.62, 22.157], [0.396, 4.178, 17.518], [7.117, 4.975, 19.59], [5.417, 3.827, 19.536], [9.128, 3.185, 17.23], [3.62, 6.534, 18.476], [1.849, 0.001, 23.624], [5.506, 6.356, 20.006], [0.106, 5.214, 21.676], [1.686, 6.417, 20.007], [0.102, 9.209, 23.255], [1.85, 6.621, 22.16], [0.098, 10.463, 21.671], [1.761, 1.156, 19.965], [1.858, 3.879, 19.622], [3.599, 10.458, 21.669], [0.102, 3.957, 23.257], [7.102, 2.484, 21.865], [1.849, 2.807, 23.681], [5.398, 1.108, 19.974], [0.983, 8.908, 13.529], [4.585, 0.947, 15.692], [8.895, 3.923, 19.248], [8.853, 8.058, 23.682], [3.564, 3.914, 17.611], [5.35, 10.499, 23.626], [7.161, 10.478, 19.6], [0.102, 7.739, 21.865], [5.654, 8.862, 16.385], [5.592, 9.123, 19.396], [8.849, 10.5, 23.63], [3.593, 10.284, 19.554], [8.852, 1.371, 22.155], [3.602, 9.207, 23.254], [0.061, 0.036, 19.533], [1.851, 8.061, 23.684], [3.533, 8.932, 17.825], [8.83, 1.108, 20.083], [7.103, 10.457, 21.67], [3.6, 7.733, 21.868], [8.816, 9.167, 19.511], [2.434, 9.659, 15.177], [5.378, 6.08, 16.573], [3.67, 4.87, 19.581], [0.101, 2.491, 21.862], [1.817, 2.464, 18.001], [8.88, 6.346, 20.065], [7.102, 7.734, 21.866], [8.848, 5.249, 23.627], [5.298, 7.552, 18.17], [8.462, 8.77, 16.928], [0.572, 9.374, 17.843], [5.351, 2.807, 23.679], [3.598, 5.206, 21.674], [0.117, 5.095, 19.511], [10.382, 1.547, 17.977], [7.099, 5.208, 21.671], [3.6, 2.484, 21.866], [5.349, 5.248, 23.629], [3.6, 3.956, 23.257], [8.853, 2.808, 23.683], [1.848, 1.373, 22.151], [3.436, 1.163, 18.127], [5.352, 8.058, 23.68], [7.102, 3.955, 23.255], [1.851, 5.25, 23.636], [1.874, 2.25, 16.078], [8.319, 0.011, 14.992], [7.018, 0.75, 17.669], [5.295, 2.287, 17.761], [7.273, 6.574, 18.125], [3.624, 5.28, 16.28], [2.719, 1.258, 14.529], [2.426, 8.205, 10.741], [8.84, 7.621, 18.519], [2.121, 6.397, 16.573], [4.348, 4.5, 14.755], [9.74, 9.23, 12.613], [0.361, 5.718, 16.177], [3.991, 9.761, 16.182], [7.131, 5.468, 16.526], [7.067, 3.796, 17.41], [0.124, 8.084, 15.212], [8.931, 5.175, 16.196], [7.106, 9.96, 16.317], [10.451, 6.716, 18.032]]}, "structure_after_r2SCAN": {"cell_angstrom": [10.5, 10.5, 29.0], "elements": "Si O Si Si Si O O O O Si O O Si O O O O O Si O O Si O O Si Si O Si O Si O O O O Si O O Si O Si O O O Si Si O Si Si Si O Si O O O Si O O O O O O O O Si O O O O O Si O O O Hf Hf Hf Hf Hf Hf O Hf O Hf O O O O O Hf Hf O O O O Hf O O O Hf O O O O O Hf O O O O Hf Hf Hf Hf O O O O O O O O Hf O Hf O O O Hf O O O O Hf O O O O Hf O Hf O O Hf O O O O Eu O Ga Eu O Ga O O O Ga Ga Ga O O O Ga O", "tags": "11110110001110111110001100100110001001000111100100111100011001000011011112122121111121212221122221111212121121221211221111211221112211222222122211111111111111111111", "positions_angstrom": [[8.427, 9.203, 11.874], [7.673, 0.167, 11.758], [6.012, 7.535, 11.935], [2.217, 7.156, 9.564], [8.864, 7.868, 6.475], [9.328, 1.932, 12.641], [1.278, 5.906, 10.0], [5.533, 2.681, 6.813], [7.373, 4.471, 6.173], [2.384, 2.802, 9.028], [0.539, 0.736, 14.339], [9.512, 4.251, 10.364], [4.636, 5.012, 13.117], [10.433, 10.126, 8.703], [4.507, 10.021, 10.478], [8.904, 1.397, 9.908], [8.664, 8.528, 10.388], [3.024, 1.531, 9.778], [7.722, 7.531, 9.52], [9.747, 3.645, 5.524], [7.304, 3.575, 8.617], [9.928, 2.061, 5.904], [5.798, 6.049, 12.592], [9.529, 2.798, 15.239], [4.35, 5.27, 8.933], [6.373, 3.944, 7.323], [3.181, 5.457, 12.573], [0.784, 9.171, 7.691], [3.167, 4.187, 8.813], [1.66, 5.729, 13.142], [0.735, 4.743, 12.221], [6.188, 0.344, 5.794], [8.029, 0.079, 7.639], [1.421, 7.861, 8.377], [0.576, 4.57, 10.639], [2.064, 2.247, 7.565], [4.922, 0.519, 8.146], [5.772, 3.346, 11.034], [10.311, 8.581, 6.554], [8.949, 4.845, 6.305], [3.718, 6.763, 9.012], [1.43, 7.313, 12.928], [7.335, 8.218, 12.614], [8.516, 4.58, 9.158], [4.481, 0.868, 9.645], [1.906, 10.106, 7.008], [2.13, 1.106, 6.432], [8.296, 1.641, 11.404], [5.07, 1.144, 6.646], [5.334, 5.141, 7.664], [3.569, 9.193, 11.487], [4.636, 8.304, 12.325], [5.435, 1.992, 10.245], [7.861, 5.942, 9.671], [7.746, 10.481, 6.033], [3.649, 1.097, 5.848], [9.071, 6.394, 5.8], [5.267, 4.669, 10.195], [4.975, 3.521, 12.462], [9.815, 1.931, 7.533], [0.899, 1.515, 5.433], [2.658, 10.139, 12.422], [9.45, 4.824, 7.862], [9.256, 0.728, 8.472], [8.181, 7.773, 7.96], [7.981, 8.925, 5.594], [1.376, 5.295, 14.64], [7.324, 2.97, 11.408], [8.751, 1.072, 5.316], [9.597, 1.578, 14.198], [6.257, 7.668, 10.298], [1.206, 3.216, 10.028], [2.415, 9.545, 19.727], [7.537, 9.666, 23.082], [10.494, 10.092, 16.084], [9.287, 7.082, 21.983], [5.785, 1.83, 21.98], [2.285, 8.156, 18.257], [5.785, 7.079, 21.984], [0.816, 4.604, 17.397], [7.529, 5.424, 19.443], [5.832, 4.315, 19.353], [9.554, 3.642, 17.058], [4.036, 6.969, 18.336], [2.284, 0.46, 23.451], [5.945, 6.821, 19.851], [0.54, 5.673, 21.503], [2.111, 6.859, 19.849], [0.536, 9.668, 23.082], [2.285, 7.08, 21.987], [0.533, 10.922, 21.498], [2.167, 1.607, 19.803], [2.261, 4.324, 19.497], [4.034, 10.917, 21.496], [0.536, 4.416, 23.084], [7.537, 2.943, 21.692], [2.284, 3.266, 23.508], [5.832, 1.548, 19.811], [1.153, 9.151, 13.428], [5.02, 1.28, 15.542], [9.31, 4.403, 19.071], [9.287, 8.517, 23.51], [3.904, 4.344, 17.503], [5.785, 10.958, 23.453], [7.597, 10.925, 19.447], [0.537, 8.198, 21.692], [6.061, 9.213, 16.232], [6.06, 9.566, 19.189], [9.284, 10.959, 23.457], [4.031, 10.729, 19.392], [9.287, 1.83, 21.982], [4.036, 9.666, 23.081], [0.471, 0.506, 19.387], [2.286, 8.52, 23.511], [3.96, 9.356, 17.697], [9.256, 1.576, 19.92], [7.538, 10.916, 21.497], [4.035, 8.192, 21.695], [9.254, 9.629, 19.412], [2.808, 10.024, 15.04], [5.764, 6.464, 16.422], [4.061, 5.313, 19.435], [0.536, 2.95, 21.689], [2.22, 2.899, 17.848], [9.301, 6.8, 19.916], [7.537, 8.193, 21.693], [9.283, 5.708, 23.454], [5.713, 7.968, 18.017], [8.87, 9.232, 16.861], [0.989, 9.813, 17.736], [5.786, 3.266, 23.506], [4.032, 5.665, 21.501], [0.545, 5.525, 19.366], [10.783, 1.965, 17.801], [7.534, 5.667, 21.498], [4.035, 2.943, 21.693], [5.784, 5.708, 23.456], [4.035, 4.415, 23.084], [9.288, 3.267, 23.51], [2.283, 1.832, 21.979], [3.83, 1.598, 17.99], [5.786, 8.517, 23.507], [7.536, 4.414, 23.082], [2.286, 5.709, 23.463], [2.278, 2.615, 15.936], [8.667, 0.393, 14.897], [7.46, 1.181, 17.527], [5.714, 2.726, 17.558], [7.682, 7.019, 17.973], [3.983, 5.708, 16.181], [3.14, 1.644, 14.332], [2.515, 8.264, 10.683], [9.255, 8.07, 18.421], [2.528, 6.878, 16.429], [4.541, 4.754, 14.694], [9.869, 9.338, 12.563], [0.736, 6.228, 16.09], [4.378, 10.094, 16.002], [7.55, 5.915, 16.382], [7.515, 4.219, 17.216], [0.459, 8.47, 15.205], [9.351, 5.616, 16.057], [7.468, 10.362, 16.208], [10.873, 7.161, 17.902]]}, "run_times": ["melt and quench of 2 cells with the learned potential PET-MAD, 64 runs (164 atoms): 3,142 to 5,667 s each on 4 vCPUs (AMD EPYC).", "r²SCAN relaxation in VASP, 128 runs (164 atoms): 1,102 to 7,473 s each on 16 vCPUs (AMD EPYC, Intel Xeon).", "HSE06 single point in VASP, 4 runs (164 atoms): 1,458 to 1,995 s each on 16 vCPUs (AMD EPYC, Intel Xeon)."]}